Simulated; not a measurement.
{"formula": "Ag2Br6Cl", "space_group": "C2/c", "property": "band gap", "method": {"name": "HSE06, without phonons or spin–orbit coupling", "program": "dft", "known_error": "In our tests HSE06 closed several narrow gaps, of up to 0.3 eV, and an optical one of 0.75 eV. A zero can also be false where the real crystal has a lower symmetry."}, "notes": ["The calculation keeps the crystal's symmetry, so it could miss a gap that needs orbitals or charges to order, or atoms to pair."], "caution": "The crystal's structure or ground state is in some doubt; see the notes after the results.", "structure": {"cell": {"a": 11.524, "b": 3.834, "c": 23.905, "beta": 97.54}, "sites": [["Ag", "8f", 0.1223, 0.1081, 0.2122], ["Br", "8f", 0.0238, 0.3512, 0.094], ["Br", "8f", 0.1409, 0.1588, 0.4671], ["Br", "8f", 0.245, 0.3936, 0.6712], ["Cl", "4e", 0, 0.616, 0.25]], "relaxed_in": "r²SCAN+rVV10", "starting_structure": "a calculated one from the Alexandria database"}, "values": {"band_gap_eV": 0.0}, "ground_state": {"method": "r²SCAN+rVV10", "program": "dft", "energy_above_hull_meV_per_atom": 53, "band_gap_eV": 0.0, "magnetic_order": "none"}, "notes_on_the_results": {"notes": ["The remaining notes are on the crystal's structure and ground state.", "The crystal's relaxation moved far from the starting structure.", "By the formula's charges, there are holes on its Ag or its anions, which r²SCAN+rVV10 may spread too far. So the real crystal may have moments or a gap, as most other salts with such holes do in our calculations."]}, "run_times": {"this_property": ["HSE06 single point with band energies (18 atoms, 48 k-points, bands at 10 k-points): 57 s on 32 vCPUs (Intel Xeon).", "HSE06 single point (18 atoms, 48 k-points): 36 s on 32 vCPUs (Intel Xeon).", "Together these used 50 vCPU-minutes."]}}